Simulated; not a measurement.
{"formula": "LiSiF5", "space_group": "C2/c", "property": "Bader charges", "method": {"name": "r²SCAN, with Bader's analysis of the density", "program": "our DFT code", "known_error": "In our tests on over 100 crystals, our DFT code's and VASP's mean charges of an element differed by 0.01 e in the median, and by about 0.3 e at most, in perchlorates, where our DFT code's match a calculation with all the electrons."}, "notes": ["A Bader charge is not an oxidation state: in a salt it's usually smaller, and in an alloy it also counts how the atoms share the space.", "Our own script averages the atoms' charges, and gives any maximum of the density on a bond between two like atoms of a non-metal or metalloid to those atoms.", "The remaining notes are on the crystal's structure and ground state.", "The gap of a halide in r²SCAN is typically 25 to 35% too narrow, by our tests."], "structure": {"cell": {"a": 6.568, "b": 8.472, "c": 6.81, "beta": 112.83}, "sites": [["Li", "4e", 0, 0.326, 0.25], ["Si", "4a", 0, 0, 0], ["F", "4e", 0, 0.9361, 0.25], ["F", "8f", 0.0887, 0.1769, 0.098], ["F", "8f", 0.2404, 0.4397, 0.427]], "relaxed_in": "r²SCAN", "starting_structure": "a calculated one from the Alexandria database"}, "values": {"mean_charges_e": {"Li": 0.92, "Si": 3.42, "F": -0.87}, "mean_basin_volumes_Å3": {"Li": 3.1, "Si": 2.3, "F": 15.0}}, "ground_state": {"method": "r²SCAN", "program": "our DFT code", "energy_above_hull_meV_per_atom": 39, "magnetic_order": "none"}, "notes_on_the_results": {"notes": ["The basins leave out 8% of the cell, where the density is under 0.001 electrons per bohr³."]}, "run_times": {"this_property": ["Our DFT code, r²SCAN single point with Bader charges (14 atoms, 245 k-points): 4 s on 16 vCPUs (AMD EPYC)."]}}